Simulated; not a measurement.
{"formula": "LiAgCuBr4", "space_group": "Imma", "property": "magnetic ground state among collinear orders", "method": {"name": "r²SCAN+rVV10", "program": "dft", "known_error": "On insulators without a U in our tests, it told rightly whether a magnet has a net moment or is an antiferromagnet in 124 of 135, missed measured ordered moments by 0.4 μB on average, and gave an order to 9 of 22 that really have none. Its competing phases and elements may have used any of our builds. Put on one zero, their energies agreed within 0.13 meV per atom in nine of ten, but about one magnetic run in fifty ended in another state."}, "notes": ["The moments are spins alone, and a site's is that within a sphere whose radius is about 0.4 of its atom's shortest bond.", "A label such as Br1 counts that element's sites, in the structure's order.", "r²SCAN binds monovalent Cu in halides too weakly against divalent Cu and the metal, by 0.3 to 0.5 eV for each Cu atom in our tests against measurement. So it makes the real CuCl, CuBr and CuI unstable, and halides with less Cu too stable.", "Without a U, the gap in r²SCAN+rVV10 of a compound with moments on an open d shell can be several times too narrow."], "caution": "Some of these results are doubtful; see the notes after them.", "values": {"magnetic_order": "antiferromagnetic", "kind_of_order_is_decided_in_this_method": true, "net_moment_μB_per_formula_unit": 0.0, "site_moments_μB": {"Cu": [0.47, -0.47], "Br1": [0.07, -0.07], "Br2": [0.06, -0.06]}, "list_of_orders": [{"order": "the ground state's order (spins opposed in none of the Cu–Cu pairs at 4.10 Å and all at 6.51 Å)", "energy_meV_per_magnetic_atom": -9.1}, {"order": "spins opposed in none of the Cu–Cu pairs at 4.10 Å and half at 6.51 Å", "energy_meV_per_magnetic_atom": -6.8}, {"order": "spins opposed in all of the Cu–Cu pairs at 4.10 Å and none at 6.51 Å", "energy_meV_per_magnetic_atom": -2.2}, {"order": "parallel spins", "energy_meV_per_magnetic_atom": 0}]}, "structure": {"cell": {"a": 8.306, "b": 8.268, "c": 9.802}, "sites": [["Li", "4c", 0.25, 0.25, 0.25], ["Ag", "4e", 0, 0.25, 0.6319], ["Cu", "4a", 0, 0, 0], ["Br", "8h", 0, 0.0338, 0.2438], ["Br", "8i", 0.2139, 0.25, 0.986]], "relaxed_in": "r²SCAN+rVV10", "starting_structure": "a calculated one from the Alexandria database"}, "ground_state": {"method": "r²SCAN+rVV10", "program": "dft", "energy_above_hull_meV_per_atom": 51}, "notes_on_the_results": {"notes": ["By their coarse meshes of k-points, the list's energies can be several meV off.", "Spins are parallel out to 4.13 Å, and opposed in all of the Cu–Cu pairs at 6.42 Å and in all at 7.64 Å. The spins form alternating (001) layers, 4.9 Å apart.", "This is the lowest state found from 15 collinear starts. The list's distances and energies, per Cu, are from rougher runs with fewer k-points, on the structure relaxed from parallel spins. With the two compared states relaxed and with the full k-points, this state lies 10.1 meV per Cu below parallel spins. The list leaves out further states, from +10.4 up."]}}